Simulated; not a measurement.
{"formula": "ThSe2", "space_group": "Pnma", "property": "lattice thermal conductivity", "of": {"temperature_K": 600}, "method": {"name": "the phonons' Boltzmann equation with three-phonon, four-phonon and isotope scattering, and wave-like tunnelling between branches, on forces from r²SCAN+rVV10", "program": "The DFT code, phono3py 4.13 and FourPhonon 1.3, with our own scripts for the force constants", "known_error": "In our test of r²SCAN near 300 K on 7 crystals with such strongly damped phonons, it was typically a factor of 1.4 from the measured value, and mostly too low."}, "notes": ["The conductivity is a mean over directions, for the perfect lattice as it is at 0 K, whether or not that survives to this temperature.", "The force constants were fitted to the forces in 118 randomly displaced supercells, with Born charges found by perturbation theory with r²SCAN.", "The strongest bonds set the cubic forces' share, which says little of a loosely held atom.", "The carriers' medians are weighted by the heat that each mode carries, and that of the free path needn't be the product of the other two. These medians follow whichever modes still carry the heat, so more scattering can raise them.", "Branches are counted from the lowest at each wavevector.", "The phonons' mesh has 637 wavevectors, and a listed mode's share of the heat is that of all its equivalent wavevectors together. The modes nearest Γ also stand for the longer waves that the mesh misses, so their shares, and those of the lowest frequencies, depend on the mesh. The four-phonon rates are sampled at random, so the lifetime and share of a mode that is scattered mostly that way can be far off.", "Tunnelling between branches is in the conductivity, and is left out of the shares of the heat and of the medians.", "An element's sites are numbered in the order in which the structure lists them.", "Wavevectors q are in the reciprocal axes of the conventional cell.", "The vibrations are calculated without spin–orbit coupling, which can shift them with such heavy atoms.", "The remaining notes are on the crystal's structure and ground state.", "With spin–orbit coupling a gap in r²SCAN+rVV10 is usually too narrow, so it needn't be nearer the real one than the gap without."], "caution": "Some of these results are doubtful; see the notes after them.", "structure": {"cell": {"a": 7.599, "b": 4.428, "c": 9.077}, "sites": [["Th", "4c", 0.2518, 0.25, 0.1213], ["Se", "4c", 0.0289, 0.25, 0.8357], ["Se", "4c", 0.1405, 0.25, 0.4298]], "relaxed_in": "r²SCAN+rVV10", "starting_structure": "a measured one from the Crystallography Open Database"}, "values": {"conductivity_W_per_m_K": 0.87, "conductivity_by_axis_W_per_m_K": {"a": 0.95, "b": 0.83, "c": 0.84}, "isotopically_pure_conductivity_W_per_m_K": 0.88, "conductivity_in_100_nm_grains_W_per_m_K": 0.77, "conductivity_by_axis_within_one_100_nm_grain_W_per_m_K": {"a": 0.83, "b": 0.76, "c": 0.74}, "frequency_below_which_heat_is_carried_in_100_nm_grains_cm-1": {"50%": 43, "90%": 142}, "percent_of_heat_by_the_lowest_three_branches_in_100_nm_grains": 53, "lattice_thermal_diffusivity_mm2_per_s": 0.54, "isochoric_heat_capacity_MJ_per_m3_K": 1.61, "heat_carriers": {"median_free_path_nm": 6.9, "median_speed_km_per_s": 1.8, "median_lifetime_ps": 3.9, "percent_of_heat_capacity_that_carries_half_the_heat": 1.4}, "frequency_below_which_heat_is_carried_cm-1": {"50%": 39, "90%": 133}, "percent_of_heat_by_frequency_cm-1": {"0 to 20": 15, "20 to 40": 38, "40 to 60": 15, "60 to 80": 10, "80 to 100": 6, "100 to 120": 4, "120 to 140": 4, "140 to 160": 2, "160 to 180": 2, "over 180": 5}, "percent_of_heat_by_branch": {"1": 17, "2": 21, "3": 21, "4": 5, "5": 2, "6": 2, "7 to 36": 31}, "modes_that_carry_the_most_heat": [{"branch": 3, "at": "q = (0, 0, 1/7)", "equivalent_wavevectors": 2, "frequency_cm-1": 22, "speed_km_per_s": 4.1, "lifetime_ps": 23, "percent_of_heat": 3.7}, {"branch": 3, "at": "q = (1/7, 0, 0)", "equivalent_wavevectors": 2, "frequency_cm-1": 25, "speed_km_per_s": 4.0, "lifetime_ps": 18, "percent_of_heat": 3.6}, {"branch": 2, "at": "q = (1/7, 1/13, 0)", "equivalent_wavevectors": 4, "frequency_cm-1": 16, "speed_km_per_s": 1.8, "lifetime_ps": 35, "percent_of_heat": 2.4}, {"branch": 3, "at": "q = (1/7, 1/13, 0)", "equivalent_wavevectors": 4, "frequency_cm-1": 34, "speed_km_per_s": 3.8, "lifetime_ps": 7.3, "percent_of_heat": 2.1}, {"branch": 3, "at": "q = (0, 1/13, 0)", "equivalent_wavevectors": 2, "frequency_cm-1": 21, "speed_km_per_s": 3.5, "lifetime_ps": 15, "percent_of_heat": 2.1}, {"branch": 3, "at": "q = (1/7, 0, 1/7)", "equivalent_wavevectors": 4, "frequency_cm-1": 32, "speed_km_per_s": 3.8, "lifetime_ps": 7.0, "percent_of_heat": 2.1}, {"branch": 2, "at": "q = (1/7, 0, 1/7)", "equivalent_wavevectors": 4, "frequency_cm-1": 18, "speed_km_per_s": 2.2, "lifetime_ps": 19, "percent_of_heat": 1.8}, {"branch": 3, "at": "q = (1/7, 1/13, 1/7)", "equivalent_wavevectors": 8, "frequency_cm-1": 39, "speed_km_per_s": 3.5, "lifetime_ps": 3.9, "percent_of_heat": 1.7}], "heat_capacity_weighted_anharmonic_linewidth_percent_of_frequency": 4.5, "cubic_forces_at_classical_thermal_displacements_percent_of_harmonic": 22, "four_phonon_percent_of_heat_carrying_phonons_scattering": 15, "tunnelling_percent_of_conductivity": 21}, "ground_state": {"method": "r²SCAN+rVV10", "program": "dft", "energy_above_hull_meV_per_atom": 0, "magnetic_order": "none"}, "notes_on_the_results": {"notes": ["The conductivity would be 15% higher without four-phonon scattering, and unchanged in the relaxation-time approximation.", "Our own correction for the longest sound waves, which phono3py's mesh samples poorly, gives 10% of the conductivity.", "The grains' walls are taken to scatter every phonon. The conductivity in grains includes 0.19 W/(m K) of tunnelling, which was calculated again with the walls' scattering added to the modes' widths. The values by axis within one grain include tunnelling.", "Tunnelling isn't calculated again for the mean values without four-phonon scattering and with one isotope of each element, but is held at 0.19 W/(m K).", "By the fitted force constants, the lowest optical mode at Γ is 41 cm⁻¹, moving the atoms mostly along b, with 75% of its kinetic energy on Th and 25% on Se (14% on Se2 and 11% on Se1); and the lowest mode of the waves that double the cell, at q = (0, 0, 1/2), is 28 cm⁻¹, moving the atoms mostly along b, with 66% of its kinetic energy on Th and 34% on Se (18% on Se2 and 16% on Se1). Under 40 cm⁻¹ the fit can be off by tens of cm⁻¹, and can hide a weak instability. A mode can be low because its atoms are heavy, so these shares needn't show which atom is held most loosely.", "At 600 K its phonons are strongly damped. Heat then also shifts their frequencies, which is left out, and can change the value by a third or more.", "A separate calculation of its harmonic spectrum, by frozen waves, found no imaginary mode at its own wavevectors.", "The remaining notes are on the crystal's structure and ground state.", "At its size, the gap in r²SCAN+rVV10 is typically 20 to 40% too narrow, by our tests, and can be under half the real one."]}, "run_times": {"this_property": ["Drawing of randomly displaced supercells: 2 s on 4 vCPUs (Intel Xeon).", "r²SCAN+rVV10 single point, 98 runs: from 23 s (36 atoms, 2×2×2 k-mesh) to 3.5 min (60 atoms, 2×2×2 k-mesh) on 4 vCPUs, summing to 2.0 h.", "r²SCAN+rVV10 single point, 18 runs: from 12 s (36 atoms, 8 k-points) to 47 s (60 atoms, 2×2×2 k-mesh) on 16 vCPUs, summing to 8.2 min.", "r²SCAN+rVV10 single point, 6 runs (60 atoms): from 3 s (2×2×2 k-mesh) to 4 s (8 k-points) on one H100 GPU, summing to 21 s.", "r²SCAN DFPT permittivity and Born charges with their ground state (12 atoms, 72 k-points, further k-points of its own for the field's response): 5.6 min on 4 vCPUs (Intel Xeon 6975P-C).", "phono3py and FourPhonon, phonon Boltzmann transport with three-phonon scattering and randomly sampled four-phonon processes, after a fit of force constants to given forces (12 atoms, 637 three-phonon q-points): 2.8 min on 16 vCPUs (AMD EPYC).", "Together these used 11 vCPU-hours and 21 s of an H100."]}}